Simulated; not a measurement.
{"series": "On amorphous AlOF, SiL₄ hands one L to one Al atom, and leaves with one of the surface's halogen atoms", "what_changes": "the ligand L", "about": "These values are gathered from the members' own records, and the series may have further members that aren't given here. A pair of members is compared in the methods that have both. The methods disagree on it if two put it in opposite orders, each by more than any stated margin, and it's otherwise too close to tell if one is within that margin. Signs are counted likewise. A percentage is null where the mean size is within the margin. Agreement between methods doesn't show that they're right.", "quantities": [{"quantity": "the barrier from the lowest earlier minimum on the surface to the saddle, in eV", "methods_and_checks": ["A model of a step in thermal atomic layer etching. Materials and reagents are varied systematically, so this pair needn't be a known or workable etch. A star marks what is bound to the surface. Each gas is the one written molecule, though some would condense or form dimers, as those of Al and Ga do strongly. Plane-wave PAW DFT on slabs in the DFT code, with no zero-point terms. A learned potential proposed the structures, r²SCAN+rVV10 converged them, and any other method is a single point on those. This sort missed our check against the temperatures at which chlorosilanes begin to exchange Cl for F on fluoride powders, which tests only an order. Over 14 cases, the path's highest point over the free reagent in r²SCAN+rVV10 put 16 of 22 like pairs (73%) in the measured order, where the mark was 75% and chance gives 50%. No other reagent or sort of surface was tested. Si(CH₃)₄, which doesn't react, lay above SiCl₄ on 5 of the 5 fluorides that have both values, where the mark was 5 of 6. No single step's measured barrier was found. RPBE has no dispersion term, so can put a state that dispersion binds, as it does a large adsorbed molecule, far too high. The methods' agreement is therefore also counted without it. A search with twice the effort and another seed led DFT to a highest saddle or a product over 0.1 eV lower in 8 of 28 repeated cases (by up to 1.19 eV), and to another sort of outcome in 3. On bare oxides alone, it found a lower one in 4 of 7. "], "members": [{"member": "Br", "note": "F* + SiBr₄ → Br* + SiFBr₃. Si goes to a bridging F of the same Al atom. Its starting surface lies 0.2 eV above its lowest form. Its own record lists a doubt. It counts from the gas bound at another site.", "r²SCAN+rVV10": 1.08, "HSE06-D3(BJ)": 1.04, "rev-vdW-DF2": 1.14, "RPBE": 1.85, "ωB97M-V": 1.1}, {"member": "CH₃", "note": "F* + Si(CH₃)₄ → CH₃* + SiF(CH₃)₃. Si goes to a bridging F of the same Al atom. Once the gas had left, the ligand moved to another atom. Its starting surface lies 0.2 eV above its lowest form. Its own record lists a doubt.", "r²SCAN+rVV10": 2.04, "HSE06-D3(BJ)": 2.11, "rev-vdW-DF2": 1.98, "RPBE": 2.3, "ωB97M-V": 1.98}, {"member": "Cl", "note": "No reliable value was found."}], "agreement": {"margin": 0.03, "all methods but RPBE": {"on_each_member's_sign": {"agree": 2, "disagree": 0}, "on_each_pair's_order": {"agree": 1, "disagree": 0}}, "all methods": {"on_each_member's_sign": {"agree": 2, "disagree": 0}, "on_each_pair's_order": {"agree": 1, "disagree": 0}}, "HSE06-D3(BJ) against r²SCAN+rVV10": {"on_each_member's_sign": {"agree": 2, "disagree": 0}, "on_each_pair's_order": {"agree": 1, "disagree": 0}, "mean_difference": 0.015, "mean_absolute_difference_as_percent_of_the_mean_size": 3.5, "mean_absolute_difference_in_changes_between_members_as_percent_of_their_mean_size": 11.5}, "rev-vdW-DF2 against r²SCAN+rVV10": {"on_each_member's_sign": {"agree": 2, "disagree": 0}, "on_each_pair's_order": {"agree": 1, "disagree": 0}, "mean_difference": 0.0, "mean_absolute_difference_as_percent_of_the_mean_size": 3.8, "mean_absolute_difference_in_changes_between_members_as_percent_of_their_mean_size": 12.5}, "ωB97M-V against r²SCAN+rVV10": {"on_each_member's_sign": {"agree": 2, "disagree": 0}, "on_each_pair's_order": {"agree": 1, "disagree": 0}, "mean_difference": -0.02, "mean_absolute_difference_as_percent_of_the_mean_size": 2.6, "mean_absolute_difference_in_changes_between_members_as_percent_of_their_mean_size": 8.3}, "RPBE against r²SCAN+rVV10": {"on_each_member's_sign": {"agree": 2, "disagree": 0}, "on_each_pair's_order": {"agree": 1, "disagree": 0}, "mean_difference": 0.515, "mean_absolute_difference_as_percent_of_the_mean_size": 33.0, "mean_absolute_difference_in_changes_between_members_as_percent_of_their_mean_size": 53.1}}}, {"quantity": "the largest rise on the whole way from the reactants to the products, any desorption included, in eV", "methods_and_checks": ["A model of a step in thermal atomic layer etching. Materials and reagents are varied systematically, so this pair needn't be a known or workable etch. A star marks what is bound to the surface. Each gas is the one written molecule, though some would condense or form dimers, as those of Al and Ga do strongly. Plane-wave PAW DFT on slabs in the DFT code, with no zero-point terms. A learned potential proposed the structures, r²SCAN+rVV10 converged them, and any other method is a single point on those. This sort missed our check against the temperatures at which chlorosilanes begin to exchange Cl for F on fluoride powders, which tests only an order. Over 14 cases, the path's highest point over the free reagent in r²SCAN+rVV10 put 16 of 22 like pairs (73%) in the measured order, where the mark was 75% and chance gives 50%. No other reagent or sort of surface was tested. Si(CH₃)₄, which doesn't react, lay above SiCl₄ on 5 of the 5 fluorides that have both values, where the mark was 5 of 6. No single step's measured barrier was found. RPBE has no dispersion term, so can put a state that dispersion binds, as it does a large adsorbed molecule, far too high. The methods' agreement is therefore also counted without it. A search with twice the effort and another seed led DFT to a highest saddle or a product over 0.1 eV lower in 8 of 28 repeated cases (by up to 1.19 eV), and to another sort of outcome in 3. On bare oxides alone, it found a lower one in 4 of 7. "], "members": [{"member": "Br", "note": "F* + SiBr₄ → Br* + SiFBr₃. Si goes to a bridging F of the same Al atom. Its starting surface lies 0.2 eV above its lowest form. Its own record lists a doubt. It counts from the gas bound at another site.", "r²SCAN+rVV10": 1.08, "HSE06-D3(BJ)": 1.04, "rev-vdW-DF2": 1.14, "RPBE": 1.96, "ωB97M-V": 1.1}, {"member": "CH₃", "note": "F* + Si(CH₃)₄ → CH₃* + SiF(CH₃)₃. Si goes to a bridging F of the same Al atom. Once the gas had left, the ligand moved to another atom. Its starting surface lies 0.2 eV above its lowest form. Its own record lists a doubt.", "r²SCAN+rVV10": 2.04, "HSE06-D3(BJ)": 2.11, "rev-vdW-DF2": 1.98, "RPBE": 2.64, "ωB97M-V": 1.98}, {"member": "Cl", "note": "No reliable value was found."}], "agreement": {"margin": 0.03, "all methods but RPBE": {"on_each_member's_sign": {"agree": 2, "disagree": 0}, "on_each_pair's_order": {"agree": 1, "disagree": 0}}, "all methods": {"on_each_member's_sign": {"agree": 2, "disagree": 0}, "on_each_pair's_order": {"agree": 1, "disagree": 0}}, "HSE06-D3(BJ) against r²SCAN+rVV10": {"on_each_member's_sign": {"agree": 2, "disagree": 0}, "on_each_pair's_order": {"agree": 1, "disagree": 0}, "mean_difference": 0.015, "mean_absolute_difference_as_percent_of_the_mean_size": 3.5, "mean_absolute_difference_in_changes_between_members_as_percent_of_their_mean_size": 11.5}, "rev-vdW-DF2 against r²SCAN+rVV10": {"on_each_member's_sign": {"agree": 2, "disagree": 0}, "on_each_pair's_order": {"agree": 1, "disagree": 0}, "mean_difference": 0.0, "mean_absolute_difference_as_percent_of_the_mean_size": 3.8, "mean_absolute_difference_in_changes_between_members_as_percent_of_their_mean_size": 12.5}, "ωB97M-V against r²SCAN+rVV10": {"on_each_member's_sign": {"agree": 2, "disagree": 0}, "on_each_pair's_order": {"agree": 1, "disagree": 0}, "mean_difference": -0.02, "mean_absolute_difference_as_percent_of_the_mean_size": 2.6, "mean_absolute_difference_in_changes_between_members_as_percent_of_their_mean_size": 8.3}, "RPBE against r²SCAN+rVV10": {"on_each_member's_sign": {"agree": 2, "disagree": 0}, "on_each_pair's_order": {"agree": 1, "disagree": 0}, "mean_difference": 0.74, "mean_absolute_difference_as_percent_of_the_mean_size": 47.4, "mean_absolute_difference_in_changes_between_members_as_percent_of_their_mean_size": 29.2}}}, {"quantity": "the saddle's energy from the gas, in eV", "methods_and_checks": ["A model of a step in thermal atomic layer etching. Materials and reagents are varied systematically, so this pair needn't be a known or workable etch. A star marks what is bound to the surface. Each gas is the one written molecule, though some would condense or form dimers, as those of Al and Ga do strongly. Plane-wave PAW DFT on slabs in the DFT code, with no zero-point terms. A learned potential proposed the structures, r²SCAN+rVV10 converged them, and any other method is a single point on those. This sort missed our check against the temperatures at which chlorosilanes begin to exchange Cl for F on fluoride powders, which tests only an order. Over 14 cases, the path's highest point over the free reagent in r²SCAN+rVV10 put 16 of 22 like pairs (73%) in the measured order, where the mark was 75% and chance gives 50%. No other reagent or sort of surface was tested. Si(CH₃)₄, which doesn't react, lay above SiCl₄ on 5 of the 5 fluorides that have both values, where the mark was 5 of 6. No single step's measured barrier was found. RPBE has no dispersion term, so can put a state that dispersion binds, as it does a large adsorbed molecule, far too high. The methods' agreement is therefore also counted without it. A search with twice the effort and another seed led DFT to a highest saddle or a product over 0.1 eV lower in 8 of 28 repeated cases (by up to 1.19 eV), and to another sort of outcome in 3. On bare oxides alone, it found a lower one in 4 of 7. "], "members": [{"member": "Br", "note": "F* + SiBr₄ → Br* + SiFBr₃. Si goes to a bridging F of the same Al atom. Its starting surface lies 0.2 eV above its lowest form. Its own record lists a doubt.", "r²SCAN+rVV10": 0.42, "HSE06-D3(BJ)": 0.27, "rev-vdW-DF2": 0.58, "RPBE": 1.96, "ωB97M-V": 0.42}, {"member": "CH₃", "note": "F* + Si(CH₃)₄ → CH₃* + SiF(CH₃)₃. Si goes to a bridging F of the same Al atom. Once the gas had left, the ligand moved to another atom. Its starting surface lies 0.2 eV above its lowest form. Its own record lists a doubt.", "r²SCAN+rVV10": 1.42, "HSE06-D3(BJ)": 1.42, "rev-vdW-DF2": 1.5, "RPBE": 2.64, "ωB97M-V": 1.36}, {"member": "Cl", "note": "F* + SiCl₄ → Cl* + SiFCl₃. Si goes to a bridging F of the same Al atom. Its starting surface lies 0.2 eV above its lowest form. Its own record lists a doubt.", "r²SCAN+rVV10": 0.44, "HSE06-D3(BJ)": 0.4, "rev-vdW-DF2": 0.58, "RPBE": 1.88, "ωB97M-V": 0.37}], "agreement": {"margin": 0.03, "all methods but RPBE": {"on_each_member's_sign": {"agree": 3, "disagree": 0}, "on_each_pair's_order": {"agree": 2, "disagree": 1}}, "all methods": {"on_each_member's_sign": {"agree": 3, "disagree": 0}, "on_each_pair's_order": {"agree": 2, "disagree": 1}}, "HSE06-D3(BJ) against r²SCAN+rVV10": {"on_each_member's_sign": {"agree": 3, "disagree": 0}, "on_each_pair's_order": {"agree": 2, "disagree": 0, "too_close_to_tell": 1}, "mean_difference": -0.0633, "mean_absolute_difference_as_percent_of_the_mean_size": 8.3, "mean_absolute_difference_in_changes_between_members_as_percent_of_their_mean_size": 15.0}, "rev-vdW-DF2 against r²SCAN+rVV10": {"on_each_member's_sign": {"agree": 3, "disagree": 0}, "on_each_pair's_order": {"agree": 2, "disagree": 0, "too_close_to_tell": 1}, "mean_difference": 0.127, "mean_absolute_difference_as_percent_of_the_mean_size": 16.7, "mean_absolute_difference_in_changes_between_members_as_percent_of_their_mean_size": 8.0}, "ωB97M-V against r²SCAN+rVV10": {"on_each_member's_sign": {"agree": 3, "disagree": 0}, "on_each_pair's_order": {"agree": 2, "disagree": 0, "too_close_to_tell": 1}, "mean_difference": -0.0433, "mean_absolute_difference_as_percent_of_the_mean_size": 5.7, "mean_absolute_difference_in_changes_between_members_as_percent_of_their_mean_size": 7.0}, "RPBE against r²SCAN+rVV10": {"on_each_member's_sign": {"agree": 3, "disagree": 0}, "on_each_pair's_order": {"agree": 2, "disagree": 0, "too_close_to_tell": 1}, "mean_difference": 1.4, "mean_absolute_difference_as_percent_of_the_mean_size": 184.2, "mean_absolute_difference_in_changes_between_members_as_percent_of_their_mean_size": 32.0}}}, {"quantity": "the adsorption energy, in eV", "methods_and_checks": ["A model of a step in thermal atomic layer etching. Materials and reagents are varied systematically, so this pair needn't be a known or workable etch. A star marks what is bound to the surface. Each gas is the one written molecule, though some would condense or form dimers, as those of Al and Ga do strongly. Plane-wave PAW DFT on slabs in the DFT code, with no zero-point terms. A learned potential proposed the structures, r²SCAN+rVV10 converged them, and any other method is a single point on those. This sort missed our check against the temperatures at which chlorosilanes begin to exchange Cl for F on fluoride powders, which tests only an order. Over 14 cases, the path's highest point over the free reagent in r²SCAN+rVV10 put 16 of 22 like pairs (73%) in the measured order, where the mark was 75% and chance gives 50%. No other reagent or sort of surface was tested. Si(CH₃)₄, which doesn't react, lay above SiCl₄ on 5 of the 5 fluorides that have both values, where the mark was 5 of 6. No single step's measured barrier was found. RPBE has no dispersion term, so can put a state that dispersion binds, as it does a large adsorbed molecule, far too high. The methods' agreement is therefore also counted without it. A search with twice the effort and another seed led DFT to a highest saddle or a product over 0.1 eV lower in 8 of 28 repeated cases (by up to 1.19 eV), and to another sort of outcome in 3. On bare oxides alone, it found a lower one in 4 of 7. "], "members": [{"member": "Br", "note": "F* + SiBr₄ → Br* + SiFBr₃. Its starting surface lies 0.2 eV above its lowest form. Its own record lists a doubt.", "r²SCAN+rVV10": -0.66, "HSE06-D3(BJ)": -0.77, "rev-vdW-DF2": -0.55, "RPBE": 0.12, "ωB97M-V": -0.68}, {"member": "CH₃", "note": "F* + Si(CH₃)₄ → CH₃* + SiF(CH₃)₃. Once the gas had left, the ligand moved to another atom. Its starting surface lies 0.2 eV above its lowest form. Its own record lists a doubt.", "r²SCAN+rVV10": -0.61, "HSE06-D3(BJ)": -0.7, "rev-vdW-DF2": -0.48, "RPBE": 0.34, "ωB97M-V": -0.62}, {"member": "Cl", "note": "No reliable value was found."}], "agreement": {"margin": 0.03, "all methods but RPBE": {"on_each_member's_sign": {"agree": 2, "disagree": 0}, "on_each_pair's_order": {"agree": 1, "disagree": 0}}, "all methods": {"on_each_member's_sign": {"agree": 0, "disagree": 2}, "on_each_pair's_order": {"agree": 1, "disagree": 0}}, "HSE06-D3(BJ) against r²SCAN+rVV10": {"on_each_member's_sign": {"agree": 2, "disagree": 0}, "on_each_pair's_order": {"agree": 1, "disagree": 0}, "mean_difference": -0.1, "mean_absolute_difference_as_percent_of_the_mean_size": 15.7, "mean_absolute_difference_in_changes_between_members_as_percent_of_their_mean_size": 40.0}, "rev-vdW-DF2 against r²SCAN+rVV10": {"on_each_member's_sign": {"agree": 2, "disagree": 0}, "on_each_pair's_order": {"agree": 1, "disagree": 0}, "mean_difference": 0.12, "mean_absolute_difference_as_percent_of_the_mean_size": 18.9, "mean_absolute_difference_in_changes_between_members_as_percent_of_their_mean_size": 40.0}, "ωB97M-V against r²SCAN+rVV10": {"on_each_member's_sign": {"agree": 2, "disagree": 0}, "on_each_pair's_order": {"agree": 1, "disagree": 0}, "mean_difference": -0.015, "mean_absolute_difference_as_percent_of_the_mean_size": 2.4, "mean_absolute_difference_in_changes_between_members_as_percent_of_their_mean_size": 20.0}, "RPBE against r²SCAN+rVV10": {"on_each_member's_sign": {"agree": 0, "disagree": 2}, "on_each_pair's_order": {"agree": 1, "disagree": 0}, "mean_difference": 0.865, "mean_absolute_difference_as_percent_of_the_mean_size": 136.2, "mean_absolute_difference_in_changes_between_members_as_percent_of_their_mean_size": 340.0}}}, {"quantity": "the reaction energy, in eV", "methods_and_checks": ["A model of a step in thermal atomic layer etching. Materials and reagents are varied systematically, so this pair needn't be a known or workable etch. A star marks what is bound to the surface. Each gas is the one written molecule, though some would condense or form dimers, as those of Al and Ga do strongly. Plane-wave PAW DFT on slabs in the DFT code, with no zero-point terms. A learned potential proposed the structures, r²SCAN+rVV10 converged them, and any other method is a single point on those. This sort missed our check against the temperatures at which chlorosilanes begin to exchange Cl for F on fluoride powders, which tests only an order. Over 14 cases, the path's highest point over the free reagent in r²SCAN+rVV10 put 16 of 22 like pairs (73%) in the measured order, where the mark was 75% and chance gives 50%. No other reagent or sort of surface was tested. Si(CH₃)₄, which doesn't react, lay above SiCl₄ on 5 of the 5 fluorides that have both values, where the mark was 5 of 6. No single step's measured barrier was found. RPBE has no dispersion term, so can put a state that dispersion binds, as it does a large adsorbed molecule, far too high. The methods' agreement is therefore also counted without it. A search with twice the effort and another seed led DFT to a highest saddle or a product over 0.1 eV lower in 8 of 28 repeated cases (by up to 1.19 eV), and to another sort of outcome in 3. On bare oxides alone, it found a lower one in 4 of 7. "], "members": [{"member": "Br", "note": "F* + SiBr₄ → Br* + SiFBr₃. The surfaces before and after are each in the lowest form that was found with the ligand on that atom, and not the path's own. In that form, 1 of the surface's own O has changed site. That state's energy includes this, on which the methods can differ much. Any moves count from a rebuilt surface, 0.21 eV below the prepared one in r²SCAN+rVV10, in which the Al atom has 4 F and 2 O as neighbours. An O and an F have also traded sites about 5 Å from that atom, which gives 0.05 eV of that gain. Its own record lists a doubt.", "r²SCAN+rVV10": -0.27, "rev-vdW-DF2": -0.15, "RPBE": 0.0, "HSE06-D3(BJ)": -0.3, "ωB97M-V": -0.28}, {"member": "CH₃", "note": "F* + Si(CH₃)₄ → CH₃* + SiF(CH₃)₃. The surfaces before and after are each in the lowest form that was found with the ligand on that atom, and not the path's own. Any moves count from a rebuilt surface, 0.21 eV below the prepared one in r²SCAN+rVV10, in which the Al atom has 4 F and 2 O as neighbours. An O and an F have also traded sites about 5 Å from that atom, which gives 0.05 eV of that gain. Its own record lists a doubt.", "r²SCAN+rVV10": 0.44, "rev-vdW-DF2": 0.41, "RPBE": 0.56, "HSE06-D3(BJ)": 0.4, "ωB97M-V": 0.38}, {"member": "Cl", "note": "F* + SiCl₄ → Cl* + SiFCl₃. The surfaces before and after are each in the lowest form that was found with the ligand on that atom, and not the path's own. In that form, 1 of the surface's own O has changed site. That state's energy includes this, on which the methods can differ much. Any moves count from a rebuilt surface, 0.21 eV below the prepared one in r²SCAN+rVV10, in which the Al atom has 4 F and 2 O as neighbours. An O and an F have also traded sites about 5 Å from that atom, which gives 0.05 eV of that gain. Its own record lists a doubt.", "r²SCAN+rVV10": -0.26, "rev-vdW-DF2": -0.15, "RPBE": -0.06, "HSE06-D3(BJ)": -0.26, "ωB97M-V": -0.25}], "agreement": {"margin": 0.03, "all methods but RPBE": {"on_each_member's_sign": {"agree": 3, "disagree": 0}, "on_each_pair's_order": {"agree": 2, "disagree": 0, "too_close_to_tell": 1}}, "all methods": {"on_each_member's_sign": {"agree": 2, "disagree": 0, "too_close_to_tell": 1}, "on_each_pair's_order": {"agree": 2, "disagree": 1}}, "rev-vdW-DF2 against r²SCAN+rVV10": {"on_each_member's_sign": {"agree": 3, "disagree": 0}, "on_each_pair's_order": {"agree": 2, "disagree": 0, "too_close_to_tell": 1}, "mean_difference": 0.0667, "mean_absolute_difference_as_percent_of_the_mean_size": 26.8, "mean_absolute_difference_in_changes_between_members_as_percent_of_their_mean_size": 21.1}, "HSE06-D3(BJ) against r²SCAN+rVV10": {"on_each_member's_sign": {"agree": 3, "disagree": 0}, "on_each_pair's_order": {"agree": 2, "disagree": 0, "too_close_to_tell": 1}, "mean_difference": -0.0233, "mean_absolute_difference_as_percent_of_the_mean_size": 7.2, "mean_absolute_difference_in_changes_between_members_as_percent_of_their_mean_size": 5.6}, "ωB97M-V against r²SCAN+rVV10": {"on_each_member's_sign": {"agree": 3, "disagree": 0}, "on_each_pair's_order": {"agree": 2, "disagree": 0, "too_close_to_tell": 1}, "mean_difference": -0.02, "mean_absolute_difference_as_percent_of_the_mean_size": 8.2, "mean_absolute_difference_in_changes_between_members_as_percent_of_their_mean_size": 9.9}, "RPBE against r²SCAN+rVV10": {"on_each_member's_sign": {"agree": 2, "disagree": 0, "too_close_to_tell": 1}, "on_each_pair's_order": {"agree": 2, "disagree": 0, "too_close_to_tell": 1}, "mean_difference": 0.197, "mean_absolute_difference_as_percent_of_the_mean_size": 60.8, "mean_absolute_difference_in_changes_between_members_as_percent_of_their_mean_size": 21.1}}}]}